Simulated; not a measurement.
{"formula": "Ba3S4Br2", "space_group": "C2/c", "property": "electric field gradients and quadrupole couplings", "method": {"name": "r²SCAN+rVV10", "program": "dft", "known_error": "In our tests on 74 crystals, 83 quadrupole couplings of various elements lay typically 10% from the measured ones, and within 25% four times in five, though small ones can be far off."}, "notes": ["The gradients are for atoms at rest. Vzz is the tensor's principal value of largest size. A coupling is the size of eQVzz/h, for the isotope's tabulated quadrupole moment Q (Stone, IAEA, INDC(NDS)-0833, 2021). A site's number counts its element's sites in the structure's order.", "The remaining notes are on the crystal's structure and ground state.", "The gap in r²SCAN+rVV10 is typically 20 to 30% too narrow, by our tests."], "values": {"sites": {"Ba1": {"Vzz_1e21_V_per_m2": 8.76, "asymmetry": 0.47, "isotope": "137Ba", "quadrupole_coupling_size_MHz": 50.0, "highest_NQR_line_MHz": 25.9}, "Ba2": {"Vzz_1e21_V_per_m2": 7.25, "asymmetry": 0.76, "isotope": "137Ba", "quadrupole_coupling_size_MHz": 41.4, "highest_NQR_line_MHz": 22.6}, "S1": {"Vzz_1e21_V_per_m2": 26.2, "asymmetry": 0.11, "isotope": "33S", "quadrupole_coupling_size_MHz": 43.9, "highest_NQR_line_MHz": 22.0}, "S2": {"Vzz_1e21_V_per_m2": 27.0, "asymmetry": 0.11, "isotope": "33S", "quadrupole_coupling_size_MHz": 45.3, "highest_NQR_line_MHz": 22.7}, "Br": {"Vzz_1e21_V_per_m2": -4.21, "asymmetry": 0.67, "Vzz_axis": "at 83° to its shortest bond (to Ba)", "isotope": "79Br", "quadrupole_coupling_size_MHz": 31.4, "highest_NQR_line_MHz": 16.8}}}, "structure": {"cell": {"a": 14.488, "b": 9.805, "c": 8.056, "beta": 103.44}, "sites": [["Ba", "4e", 0, 0.1605, 0.25], ["Ba", "8f", 0.1722, 0.3998, 0.7542], ["S", "8f", 0.0341, 0.405, 0.0035], ["S", "8f", 0.1997, 0.293, 0.3982], ["Br", "8f", 0.1312, 0.0974, 0.9358]], "relaxed_in": "r²SCAN+rVV10", "starting_structure": "a guess, made by putting other elements into another crystal's structure, and relaxing or resizing it with learned potentials"}, "ground_state": {"method": "r²SCAN+rVV10", "program": "dft", "energy_above_hull_meV_per_atom": 7, "magnetic_order": "none"}, "notes_on_the_results": {"notes": ["By Löwdin's projections, Br's p orbital along the axis of Vzz holds 1.83 electrons, and the two across it 1.81 each on average. These counts move charge from anions to cations, so they compare only between sites with like neighbours, and to about 0.03 electron. In our tests an imbalance of under 0.2 electron followed the gradient poorly."]}, "run_times": {"this_property": ["r²SCAN+rVV10 single point with electric field gradients (18 atoms, 72 k-points): 30 s on 16 vCPUs (Intel Xeon).", "r²SCAN+rVV10 single point (18 atoms, 72 k-points): 10 s on 16 vCPUs (AMD EPYC).", "Together these used 11 vCPU-minutes."]}}